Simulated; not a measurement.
{"formula": "LaRhGe3", "space_group": "I4mm", "property": "orbital make-up of the electronic states", "method": {"name": "r²SCAN, with Löwdin's projections of the states", "program": "our DFT code", "known_error": "In our tests on 61 crystals, our DFT code and VASP agreed within 0.05 eV on a centre and 1 point on a share nine times in ten, but another choice of orbitals often changes a share by 10 to 60% of itself, and typically moves a centre by 0.1 eV, or by 0.3 for an early metal's d and 0.7 for a metal's p."}, "notes": ["Our DFT code projects the states on free atoms' orbitals, made orthogonal by Löwdin's method, and our own script averages over energy, so counts and shares are approximate.", "A shell's centre is the mean energy of the middle 80% of its filled states, over all its element's atoms, and its marks are the means around their 10% and 90% points. Its count includes its share of the bonds, so a formally empty shell has one too.", "Energies are from the Fermi level, and states are counted down to −12 eV, or −17 for La 5d, Ge 4s and Ge 4p. A shell may have gaps between its marks, so its centre is a mean and needn't be a level. Weight in a distant band can pull a mark far out, and the centre too.", "Densities of states are of both spins, and are converged to about 5%, except beside narrow peaks and in dips. Those at the Fermi level are averaged over about 0.1 eV, so beside a steep edge they take in its tail.", "The rest of the states lies in shells that aren't named, such as most elements' outer s, or in no orbital, as between the atoms. Most metals' empty p shells aren't projected on, so their neighbours' counts and shares take in part of that weight.", "The d shell of La is wide enough to take in part of the neighbours' states, so its weight in the filled states and at the Fermi level can be too high.", "The f shell of La is empty in the free atom, so its count is mixed in from other states, and its weight in the filled states and at the Fermi level depends much on the projection."], "values": {"filled_shells": {"La 5d": {"electrons_per_atom": 2.1, "centre_eV": -3.11, "lower_mark_eV": -8.9, "upper_mark_eV": -0.8}, "La 4f": {"electrons_per_atom": 0.2, "centre_eV": -1.77, "lower_mark_eV": -5.7, "upper_mark_eV": -0.2}, "Rh 4d": {"electrons_per_atom": 8.4, "centre_eV": -3.13, "lower_mark_eV": -5.1, "upper_mark_eV": -1.4}, "Ge 4s": {"electrons_per_atom": 1.4, "centre_eV": -8.66, "lower_mark_eV": -11.3, "upper_mark_eV": -3.6}, "Ge 4p": {"electrons_per_atom": 2.6, "centre_eV": -3.44, "lower_mark_eV": -7.7, "upper_mark_eV": -1.0}}, "states_at_the_fermi_level_per_eV_per_atom": 0.31, "mean_states_per_eV_per_atom_in_ranges_from_the_fermi_level": {"−1.5 to 0 eV": 0.44, "−0.3 to 0 eV": 0.31, "0 to 0.3 eV": 0.32, "0 to 1.5 eV": 0.37}, "shares_at_the_fermi_level_percent": {"Ge 4p": 43, "Rh 4d": 21, "La 5d": 16, "Ge 4s": 8, "La 4f": 6, "the rest": 5}, "states_at_the_fermi_level_per_eV_per_atom_of_its_element": {"La 5d": 0.25, "La 4f": 0.099, "Rh 4d": 0.33, "Ge 4s": 0.044, "Ge 4p": 0.22}}, "structure": {"cell": {"a": 4.44, "c": 10.072}, "sites": [["La", "2a", 0, 0, 0], ["Rh", "2a", 0, 0, 0.3404], ["Ge", "2a", 0, 0, 0.5799], ["Ge", "4b", 0, 0.5, 0.238]], "relaxed_in": "r²SCAN", "starting_structure": "a calculated one from the Materials Project"}, "ground_state": {"method": "r²SCAN", "program": "our DFT code", "energy_above_hull_meV_per_atom": 0, "magnetic_order": "none"}, "notes_on_the_results": {"notes": ["Within 1.5 eV of the Fermi level the density of states, per eV and atom and averaged over about 0.1 eV, is highest (0.76) at the upper end of that range. Within 1.5 eV of the Fermi level it is lowest (0.20) at +0.85 eV."]}, "run_times": {"this_property": ["Our DFT code, r²SCAN single point with density of states (5 atoms, 9×9×9 k-mesh, 16×16×16 k-mesh for the density of states): 40 s on 4 vCPUs (AMD EPYC)."]}}